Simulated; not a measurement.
{"formula": "NdCoSb2", "space_group": "P4/nmm", "property": "electric field gradients and quadrupole couplings", "method": {"name": "r²SCAN", "program": "our DFT code", "known_error": "In our tests on 74 crystals, none a known magnet or with a U, 83 quadrupole couplings lay typically 10% from the measured ones, but small ones can be far off, and in four salts with nearly degenerate d orbitals Fe's Mössbauer splittings were mostly 1.6 to 3 times too large."}, "notes": ["The gradients are for atoms at rest. Vzz is the tensor's principal value of largest size. A coupling is the size of eQVzz/h, for the isotope's tabulated quadrupole moment Q (Stone, IAEA, INDC(NDS)-0833, 2021). A site's number counts its element's sites in the structure's order.", "Spin–orbit coupling is left out, which can move the gradients at and beside Sb. In our tests it moved some heavy elements' by next to nothing, and Bi's in Bi₂Se₃ by over half.", "In our tests on five metals of lanthanides with 4f in the core, each relaxed in both codes, our DFT code's and VASP's gradients at atoms other than the lanthanide and Pt differed by up to a quarter, and small ones and their asymmetries by more.", "Any hyperfine field from the 4f moments of Nd is left out.", "The remaining notes are on the crystal's structure and ground state.", "Nd is calculated as trivalent, with its 4f electrons held in the core, so their moment and levels are left out. Its PAW file is pslibrary's, regenerated with an added f projector that was set by agreement with VASP.", "r²SCAN puts the magnetic metals Cr, Fe and Co too low in energy beside many of their compounds, so one that has been made can seem unstable, most of all where that element is among its competing phases.", "The ground state's values with spin–orbit coupling are our DFT code's without it, plus the changes that VASP finds in r²SCAN, since our DFT code can't add it with our PAW files that hold 4f electrons in the core.", "r²SCAN can give a metal moments that are too large, or that the real one lacks, and can choose the wrong order."], "caution": "Some of these results are doubtful; see the notes after them.", "values": {"sites": {"Nd": {"Vzz_1e21_V_per_m2": null}, "Co": {"Vzz_1e21_V_per_m2": 2.09, "asymmetry": 0.98, "isotope": "59Co", "quadrupole_coupling_size_MHz": 21.2, "highest_NQR_line_MHz": 4.08}, "Sb1": {"Vzz_1e21_V_per_m2": -35.3, "asymmetry": 0.01, "Vzz_axis": "along c", "isotope": "121Sb", "quadrupole_coupling_size_MHz": 464, "highest_NQR_line_MHz": 139}, "Sb2": {"Vzz_1e21_V_per_m2": 4.07, "asymmetry": 0.15, "Vzz_axis": "along c", "isotope": "121Sb", "quadrupole_coupling_size_MHz": 53.5, "highest_NQR_line_MHz": 16.0}}}, "structure": {"origin_choice": 2, "cell": {"a": 4.385, "c": 9.85}, "sites": [["Nd", "2c", 0.25, 0.25, 0.2397], ["Co", "2a", 0.75, 0.25, 0], ["Sb", "2b", 0.75, 0.25, 0.5], ["Sb", "2c", 0.25, 0.25, 0.8676]], "relaxed_in": "r²SCAN", "starting_structure": "a calculated one from the Materials Project"}, "ground_state": {"method": "r²SCAN", "program": "our DFT code", "energy_above_hull_meV_per_atom": 87, "magnetic_order_without_4f_moments": "antiferromagnetic"}, "notes_on_the_results": {"notes": ["In 10²¹ V/m², Vzz comes out as −3.1 (asymmetry 0.20) at Nd. That isn't given as a value, since the 4f electrons are frozen as a round shell, which leaves out their own gradient.", "At Sb2, a coarser mesh of k-points changes the gradient by 5%.", "By Löwdin's projections, Sb1's p orbital along the axis of Vzz holds 1.38 electrons, and the two across it 1.01 each on average; Sb2's p orbital along the axis of Vzz holds 1.24 electrons, and the two across it 1.25 each on average. These counts move charge from anions to cations, so they compare only between sites with like neighbours, and to about 0.03 electron. In our tests such counts followed large changes of a gradient, but not always those of about 10%.", "At Co, a coarser mesh of k-points may change the gradient by up to a quarter, or by 0.04 × 10²¹ V/m² where it is small.", "The gradients are those of the magnetic state, whose order, uneven filling of the orbitals or slight distortion can give a site a gradient or an asymmetry that the structure's symmetry forbids. Where it makes a site's atoms differ, the largest is given. Vzz runs from +3.80 to +4.07 at Sb2 and from −3.10 to −2.64 at Nd. An NQR line leaves out the hyperfine field of that order, which would split it.", "Where the asymmetry is near 1, Vzz's sign and axis say little.", "The remaining notes are on the crystal's structure and ground state.", "In its magnetic order, a distortion strains the crystal by up to 0.2% and shifts atoms by up to 0.04 Å, which is averaged out in the structure that is given."]}, "run_times": {"this_property": ["Our DFT code, r²SCAN single point with electric field gradients, 2 runs (32 atoms, spin-polarised): 94 s (90 k-points) and 95 s (144 k-points) on 16 vCPUs (AMD EPYC).", "Our DFT code, r²SCAN single point (32 atoms, 128 k-points, spin-polarised): 3.0 min on 16 vCPUs (AMD EPYC).", "Together these used 99 vCPU-minutes."]}}